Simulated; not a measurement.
{"formula": "ScZn2Al", "space_group": "Cmcm", "property": "electric field gradients and quadrupole couplings", "method": {"name": "r²SCAN", "program": "dft", "known_error": "In our tests on 74 crystals, 83 quadrupole couplings of various elements lay typically 10% from the measured ones, and within 25% four times in five, though small ones can be far off."}, "notes": ["The gradients are for atoms at rest. Vzz is the tensor's principal value of largest size. A coupling is the size of eQVzz/h, for the isotope's tabulated quadrupole moment Q (Stone, IAEA, INDC(NDS)-0833, 2021)."], "caution": "Some of these results are doubtful; see the notes after them.", "structure": {"cell": {"a": 5.916, "b": 10.062, "c": 4.405}, "sites": [["Sc", "4c", 0, 0.1586, 0.25], ["Zn", "8g", 0.2352, 0.4144, 0.25], ["Al", "4c", 0, 0.6592, 0.25]], "relaxed_in": "r²SCAN", "starting_structure": "a calculated one from the Open Quantum Materials Database"}, "values": {"sites": {"Sc": {"Vzz_1e21_V_per_m2": 0.99, "asymmetry": 0.52, "isotope": "45Sc", "quadrupole_coupling_size_MHz": 5.29, "highest_NQR_line_MHz": 1.1}, "Zn": {"Vzz_1e21_V_per_m2": 3.36, "asymmetry": 0.66, "isotope": "67Zn", "quadrupole_coupling_size_MHz": 9.92, "highest_NQR_line_MHz": 2.78}, "Al": {"Vzz_1e21_V_per_m2": 2.2, "asymmetry": 0.05, "Vzz_axis": "along b", "isotope": "27Al", "quadrupole_coupling_size_MHz": 7.79, "highest_NQR_line_MHz": 2.34}}}, "ground_state": {"method": "r²SCAN", "program": "dft", "energy_above_hull_meV_per_atom": 46, "magnetic_order": "none"}, "notes_on_the_results": {"notes": ["By Löwdin's projections, Al's p orbital along the axis of Vzz holds 0.95 electrons, and the two across it 1.07 each on average. These counts move charge from anions to cations, so they compare only between sites with like neighbours, and to about 0.03 electron. In our tests an imbalance of under 0.2 electron followed the gradient poorly.", "At Sc and Zn, a coarser mesh of k-points may change the gradient by up to a quarter, or by 0.04 × 10²¹ V/m² where it is small."]}, "run_times": {"this_property": ["r²SCAN single point with electric field gradients, 2 runs (8 atoms): 8 s (1,408 k-points) and 15 s (3,136 k-points) on 16 vCPUs (AMD EPYC).", "r²SCAN single point (8 atoms, 720 k-points): 23 s on 16 vCPUs (AMD EPYC).", "Together these used 12 vCPU-minutes."]}}